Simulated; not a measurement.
{"formula": "PdPtAuBi", "space_group": "F-43m", "property": "relaxed structure and formation energy", "method": {"name": "r²SCAN", "program": "dft", "known_error": "On compounds other than oxides and halides in our tests, it missed measured formation enthalpies by 0.06 eV per atom and volumes by 1.6% on average. Its competing phases and elements may have used any of our builds. Put on one zero, their energies agreed within 0.13 meV per atom in nine of ten, but about one magnetic run in fifty ended in another state."}, "notes": ["A learned potential took the relaxation's first steps, and DFT finished it. No distortion of lower symmetry was looked for, except any that an order of spins or orbitals brings, so the crystal may be unstable against one.", "The values with spin–orbit coupling rest on a further run, with no atom moved. All the others leave it out. In our tests on four compounds of Pb, formation energies lay 0.12 eV per atom below measured enthalpies on average without the coupling, and 0.03 below with it.", "The hull is built from a list of measured and predicted phases of these elements, in the same method. Most of those were relaxed by a learned potential and then loosely by DFT, which in a few left the potential's cell as it was.", "In our tests the cohesive energies of 22 transition metals missed by 0.4 eV per atom on average, and a compound carries its elements' errors in proportion.", "Without spin–orbit coupling, which lowers free atoms of Tl, Pb, Bi and Po, the cohesive energy is too high.", "The states at the Fermi level are averaged over about 0.1 eV.", "The formation energy is relative to fcc Pd (ferromagnetic in r²SCAN, unlike the real metal; the moments lower that metal by about 10 meV per Pd atom), fcc Pt, fcc Au and rhombohedral Bi.", "Our list of phases has no other structure of this formula, so none was compared."], "structure": {"cell": {"a": 6.651}, "sites": [["Pd", "4a", 0, 0, 0], ["Pt", "4b", 0.5, 0.5, 0.5], ["Au", "4c", 0.25, 0.25, 0.25], ["Bi", "4d", 0.75, 0.75, 0.75]], "relaxed_in": "r²SCAN", "before_relaxation": {"source": "a calculated one from the Alexandria database", "space_group": "F-43m", "cell": {"a": 6.709}, "sites": [["Pd", "4a", 0, 0, 0], ["Pt", "4b", 0.5, 0.5, 0.5], ["Au", "4c", 0.25, 0.25, 0.25], ["Bi", "4d", 0.75, 0.75, 0.75]]}}, "values": {"formation_energy_eV_per_atom": -0.089, "energy_above_hull_meV_per_atom": 109, "cohesive_energy_eV_per_atom": 3.96, "band_gap_eV": 0.0, "states_at_fermi_level_per_eV_per_atom": 0.51, "unenhanced_sommerfeld_coefficient_mJ_per_K2_per_mol_of_atoms": 1.2, "density_g_per_cm3": 15.97, "volume_Å3_per_atom": 18.39, "magnetic_order": "none", "formation_energy_with_spin_orbit_eV_per_atom": 0.001, "band_gap_with_spin_orbit_eV": 0.0, "states_at_fermi_level_with_spin_orbit_per_eV_per_atom": 0.53, "dimensions_of_bonding": 3, "is_polar": false, "nearest_neighbours_Å": {"Pd–Au": 2.88, "Pd–Bi": 2.88, "Pt–Au": 2.88}, "neighbours": {"Pd": "4 Au at 2.88 Å, 4 Bi at 2.88 Å and 6 Pt at 3.33 Å", "Pt": "4 Au at 2.88 Å, 4 Bi at 2.88 Å and 6 Pd at 3.33 Å", "Au": "4 Pd at 2.88 Å, 4 Pt at 2.88 Å and 6 Bi at 3.33 Å", "Bi": "4 Pd at 2.88 Å, 4 Pt at 2.88 Å and 6 Au at 3.33 Å"}, "lowest_mixture_of_other_formulas": [{"formula": "PtBi", "space_group": "P6_3/mmc", "share_of_atoms": 0.444, "formation_energy_eV_per_atom": -0.277, "structure_is_from": "the Materials Project"}, {"formula": "Pd4Au7", "space_group": "P-1", "share_of_atoms": 0.306, "formation_energy_eV_per_atom": -0.107, "structure_is_by_analogy": true}, {"formula": "Pd5Au2Bi", "space_group": "I4/mmm", "share_of_atoms": 0.222, "formation_energy_eV_per_atom": -0.19, "structure_is_from": "Alexandria"}, {"formula": "Pt", "share_of_atoms": 0.028}], "energy_above_that_mixture_meV_per_atom": 109}, "notes_on_the_results": {"notes": ["No lower state came from starting with parallel or opposed spins."]}, "run_times": {"relaxation_and_ground_state": ["The learned potential PET-MAD, first guess at the structure, which DFT may not use (4 atoms): 18 s on 4 vCPUs (AMD EPYC).", "r²SCAN single point, 8 runs: from 4 s (4 atoms, 432 k-points, light settings) to 28 s (8 atoms, 256 k-points, spin-polarised, light settings) on 4 vCPUs (Intel Xeon), summing to 1.7 min.", "r²SCAN relaxation, 2 runs (4 atoms, 4 steps): 11 s (8×8×8 k-mesh) and 20 s (14×14×14 k-mesh) on 4 vCPUs (Intel Xeon).", "r²SCAN single point with band energies (4 atoms, 9×9×9 k-mesh, bands at 108 k-points): 20 s on 4 vCPUs (Intel Xeon).", "r²SCAN single point with density of states (4 atoms, 12×12×12 k-mesh): 13 s on 4 vCPUs (Intel Xeon).", "r²SCAN+SOC single point with density of states (4 atoms, 12×12×12 k-mesh): 10 s on 16 vCPUs (AMD EPYC).", "Together these used 15 vCPU-minutes."]}}